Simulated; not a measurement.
{"formula": "Rb3BiNp2O9", "space_group": "P-3m1", "property": "effective masses", "method": {"name": "r²SCAN without spin–orbit coupling or phonons, as the bare bands' conductivity masses, averaged over each edge's carriers at 300 K", "program": "The DFT code and BoltzTraP2 26.3.1", "known_error": "We have no test on magnets or on bands as narrow as its electrons', whose masses depend strongly on the functional, and whose real carriers often hop as small polarons."}, "notes": ["A carrier's mass is the harmonic mean over directions.", "The distance to the next band is the least at one k-point, among the states within 0.1 eV of the edge.", "The moments are held in their order, which a real crystal may have lost at 300 K. Another order, even of nearly the same energy, can halve or double a heavy mass.", "In reality an actinide's 5f bands are much changed by spin–orbit coupling and by correlation, which are left out, so the figures for any edge that is made of them are only a rough guide.", "Coordinates of k are in the reciprocal axes of the conventional cell.", "The remaining notes are on the crystal's structure and ground state.", "A partly filled 5f shell has several states in r²SCAN, and a calculation can end in one that is up to 0.1 eV per atom above the lowest, with another gap and another ranking of the magnetic orders.", "The ground state's moments on neptunium are the spins alone, without the orbital moments that spin–orbit coupling brings. The real moments on neptunium, and their order, may be quite different, or they may vanish.", "r²SCAN puts the filled 5f levels of neptunium too high and the empty ones too low, so the real gap may be much wider than r²SCAN's, as it was by 1.5 to 2 eV in our tests of three dioxides.", "With spin–orbit coupling a gap in r²SCAN is usually too narrow, so it needn't be nearer the real one than the gap without.", "r²SCAN can choose the wrong magnetic order, or give one to a crystal that really has none."], "structure": {"cell": {"a": 6.126, "c": 7.523}, "sites": [["Rb", "1a", 0, 0, 0], ["Rb", "2d", "1/3", "2/3", 0.339], ["Bi", "1b", 0, 0, 0.5], ["Np", "2d", "1/3", "2/3", 0.838], ["O", "3e", 0.5, 0, 0], ["O", "6i", 0.1781, 0.8219, 0.6836]], "relaxed_in": "r²SCAN", "starting_structure": "a calculated one from the Alexandria database"}, "values": {"electron_mass_mₑ": 3.9, "electron_masses_by_direction_mₑ": {"in the ab plane": 3.5, "along c": 5.0}, "electron_density_of_states_mass_mₑ": 9.7, "effective_density_of_conduction_states_at_300_K_per_cm3": 7.6e+20, "conduction_bottom_at": "near k = (0.31, 0.31, 0.5)", "distance_to_the_next_conduction_band_of_its_spin_eV": 0.0, "hole_mass_mₑ": 1.9, "hole_masses_by_direction_mₑ": {"in the ab plane": 2.2, "along c": 1.4}, "hole_density_of_states_mass_mₑ": 1.8, "effective_density_of_valence_states_at_300_K_per_cm3": 5.8e+19, "valence_top_at": "A", "distance_to_the_next_valence_band_of_its_spin_eV": 0.13}, "ground_state": {"method": "r²SCAN", "program": "dft", "energy_above_hull_meV_per_atom": 16, "magnetic_order": "antiferromagnetic"}, "run_times": {"this_property": ["r²SCAN single point with band energies, 5 runs (15 atoms, 144 k-points, spin-polarised): from 39 s (bands at 38 k-points) to 2.9 min (bands at 320 k-points) on 16 vCPUs (Intel Xeon), summing to 8.7 min.", "r²SCAN single point with band energies (15 atoms, 144 k-points, bands at 1 k-point, spin-polarised): 92 s on 4 vCPUs (Intel Xeon).", "BoltzTraP2, band interpolation and Boltzmann transport (15 atoms, 16 bands, 325 irreducible k-points): 8 s on 4 vCPUs (Intel Xeon).", "Together these used 2.4 vCPU-hours."]}}